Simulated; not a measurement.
{"formula": "HgGa2Se4", "space_group": "I-4", "property": "formation and cohesive energy", "units": {"formation energy": "eV per atom", "cohesive energy": "eV per atom"}, "notes": ["These energies are for 0 K, without zero-point motion, and without spin–orbit coupling unless their method names it.", "The starting structure is a calculated one from the Materials Project, with 7 atoms in the primitive cell.", "A method without structure_from relaxed the crystal itself. Its time sums all of its runs on this crystal, with any search of magnetic orders. A method with structure_from starts from that ground state, whose runs its time leaves out, and so does one with relaxed_again_from, which then relaxes the crystal by its own method. Runs on elements and free atoms, which many crystals share, are mostly left out too. Machines differ, so like runs' times can differ severalfold. K-points are counted before symmetry."], "calculated": {"the local density approximation": [{"method": "LDA", "program": "our DFT code", "notes": ["Its PAW files were made for PBE, and in tests two programs' LDA formation energies typically differed by 0.01 eV per atom, and by 0.02 in oxides."], "values": {"formation energy": -0.478}, "vCPU_hours": 0.083, "longest_run": "Our DFT code, LDA single point with band energies (7 atoms, 128 k-points, bands at 126 k-points): 19 s on 4 vCPUs (Intel Xeon)"}], "GGAs": [{"method": "AM05", "program": "VASP 6.6.1", "values": {"formation energy": -0.505}}, {"method": "BLYP", "program": "our DFT code", "values": {"formation energy": -0.462}, "vCPU_hours": 0.086, "longest_run": "Our DFT code, BLYP single point with band energies (7 atoms, 5×5×5 k-mesh, bands at 97 k-points): 18 s on 4 vCPUs (Intel Xeon)"}, {"method": "PBE", "program": "VASP 6.6.1", "values": {"formation energy": -0.505}, "notes_on_the_results": {"notes": ["Its formation energy is from simple cubic Hg (space group Pm-3m, not its usual form), α-Ga (space group Cmce) and trigonal Se (space group P3_121)."]}}, {"method": "PBE", "program": "our DFT code", "values": {"formation energy": -0.508}, "vCPU_hours": 0.087, "longest_run": "Our DFT code, PBE single point with band energies (7 atoms, 128 k-points, bands at 97 k-points): 17 s on 4 vCPUs (Intel Xeon)"}, {"method": "PBEsol", "program": "our DFT code", "values": {"formation energy": -0.49}, "vCPU_hours": 0.079, "longest_run": "Our DFT code, PBEsol single point with band energies (7 atoms, 128 k-points, bands at 126 k-points): 17 s on 4 vCPUs (Intel Xeon)"}, {"method": "PBEsol", "program": "VASP 6.6.1", "values": {"formation energy": -0.485}}, {"method": "revPBE", "program": "our DFT code", "values": {"formation energy": -0.455}, "vCPU_hours": 0.096, "longest_run": "Our DFT code, revPBE single point with band energies (7 atoms, 128 k-points, bands at 97 k-points): 18 s on 4 vCPUs (Intel Xeon)"}, {"method": "RPBE", "program": "our DFT code", "values": {"formation energy": -0.44}, "vCPU_hours": 0.096, "longest_run": "Our DFT code, RPBE single point with band energies (7 atoms, 128 k-points, bands at 97 k-points): 18 s on 4 vCPUs (Intel Xeon)"}], "GGAs with dispersion forces": [{"method": "BEEF-vdW", "program": "VASP 6.6.1", "values": {"formation energy": -0.468}, "notes_on_the_results": {"notes": ["Its formation energy is from fcc Hg (space group Fm-3m, not its usual form; BEEF-vdW hardly binds mercury, so this is a much expanded insulator, and not the metal), α-Ga (space group Cmce) and trigonal Se (space group P3_121)."]}}, {"method": "optB86b-vdW", "program": "VASP 6.6.1", "values": {"formation energy": -0.473}}, {"method": "optB88-vdW", "program": "VASP 6.6.1", "values": {"formation energy": -0.479}}, {"method": "PBE+D3", "program": "our DFT code", "values": {"formation energy": -0.487}, "vCPU_hours": 0.086, "longest_run": "Our DFT code, PBE+D3 single point with band energies (7 atoms, 128 k-points, bands at 97 k-points): 15 s on 4 vCPUs (Intel Xeon)"}, {"method": "rev-vdW-DF2", "program": "VASP 6.6.1", "values": {"formation energy": -0.472}}, {"method": "revPBE+D3", "program": "our DFT code", "values": {"formation energy": -0.475}, "vCPU_hours": 0.059, "longest_run": "Our DFT code, revPBE+D3 single point with band energies (7 atoms, 4×4×4 k-mesh, bands at 62 k-points): 14 s on 4 vCPUs (Intel Xeon)"}, {"method": "rVV10", "program": "VASP 6.6.1", "values": {"formation energy": -0.454}}, {"method": "vdW-DF-cx", "program": "VASP 6.6.1", "values": {"formation energy": -0.464}}, {"method": "vdW-DF2", "program": "VASP 6.6.1", "values": {"formation energy": -0.428}}, {"method": "vdW-DF3-opt2", "program": "VASP 6.6.1", "values": {"formation energy": -0.467}}], "meta-GGAs": [{"method": "LAK", "program": "VASP 6.6.1", "values": {"formation energy": -0.564}}, {"method": "MS2", "program": "VASP 6.6.1", "values": {"formation energy": -0.504}}, {"method": "OFR2", "program": "VASP 6.6.1", "notes": ["In our tests this functional took one or more elements, which it isn't run on, to energies that seem too low by over 0.1 eV per atom. A compound could do the same."], "values": {"formation energy": -0.537}}, {"method": "revTPSS", "program": "VASP 6.6.1", "notes": ["In our tests this functional took one or more elements, which it isn't run on, to energies that seem too low by over 0.1 eV per atom. A compound could do the same."], "values": {"formation energy": -0.497}}, {"method": "r²SCAN", "program": "our DFT code", "values": {"formation energy": -0.608, "cohesive energy": 2.93}, "vCPU_hours": 0.069, "longest_run": "Our DFT code, r²SCAN single point with band energies (7 atoms, 4×4×4 k-mesh, bands at 62 k-points): 15 s on 4 vCPUs (Intel Xeon)"}, {"method": "r²SCAN", "program": "VASP 6.6.1", "values": {"formation energy": -0.604, "cohesive energy": 2.93}}, {"method": "r²SCAN", "program": "ABINIT 10.8.3", "values": {"formation energy": -0.605}}, {"method": "r²SCAN+D3", "program": "our DFT code", "values": {"formation energy": -0.604}, "vCPU_hours": 0.07, "longest_run": "Our DFT code, r²SCAN+D3 single point with band energies (7 atoms, 4×4×4 k-mesh, bands at 62 k-points): 16 s on 4 vCPUs (Intel Xeon)"}, {"method": "r²SCAN+D4", "program": "our DFT code", "values": {"formation energy": -0.602}, "vCPU_hours": 0.068, "longest_run": "Our DFT code, r²SCAN+D4 single point with band energies (7 atoms, 4×4×4 k-mesh, bands at 62 k-points): 16 s on 4 vCPUs (Intel Xeon)"}, {"method": "r²SCAN+rVV10", "program": "our DFT code", "values": {"formation energy": -0.596, "cohesive energy": 3.11}, "vCPU_hours": 0.077, "longest_run": "Our DFT code, r²SCAN+rVV10 single point with band energies (7 atoms, 4×4×4 k-mesh, bands at 62 k-points): 16 s on 4 vCPUs (Intel Xeon)"}, {"method": "r²SCAN-L", "program": "VASP 6.6.1", "notes": ["In our tests this functional took one or more elements, which it isn't run on, to energies that seem too low by over 0.1 eV per atom. A compound could do the same."], "values": {"formation energy": -0.557}}, {"method": "SCAN", "program": "VASP 6.6.1", "values": {"formation energy": -0.535}}, {"method": "r²SCAN+rVV10, corrected for spin–orbit coupling", "program": "our DFT code", "structure_from": "r²SCAN+rVV10", "spin_orbit_shift_from": {"formation energy": "r²SCAN+rVV10+SOC in our DFT code"}, "values": {"formation energy": -0.599}, "vCPU_hours": 0.063, "longest_run": "Our DFT code, r²SCAN+rVV10+SOC single point with band energies (7 atoms, 32 k-points, bands at 9 k-points): 21 s on 4 vCPUs (Intel Xeon)"}, {"method": "r²SCAN, corrected for spin–orbit coupling", "program": "our DFT code", "structure_from": "r²SCAN", "spin_orbit_shift_from": {"formation energy": "r²SCAN+SOC in our DFT code"}, "values": {"formation energy": -0.612}, "vCPU_hours": 0.25, "longest_run": "Our DFT code, r²SCAN+SOC single point with band energies (7 atoms, 32 k-points, with a search for the band edges over many further k-points): 51 s on 16 vCPUs (Intel Xeon)"}], "hybrid functionals": [{"method": "B3LYP", "program": "our DFT code", "values": {"formation energy": -0.585}, "vCPU_hours": 0.33, "longest_run": "Our DFT code, B3LYP single point with band energies (7 atoms, 75 k-points, bands at 1 k-point): 28 s on 16 vCPUs (AMD EPYC)"}, {"method": "HSE06", "program": "our DFT code", "values": {"formation energy": -0.624}, "vCPU_hours": 0.4, "longest_run": "Our DFT code, HSE06 relaxation (7 atoms, 32 k-points, 4 steps): 40 s on 16 vCPUs (AMD EPYC)"}, {"method": "HSE06", "program": "VASP 6.6.1", "values": {"formation energy": -0.622}}, {"method": "HSE06+D3", "program": "our DFT code", "values": {"formation energy": -0.614}, "vCPU_hours": 0.37, "longest_run": "Our DFT code, HSE06 single point with band energies (7 atoms, 5×5×5 k-mesh, bands at 1 k-point): 34 s on 16 vCPUs (Intel Xeon)"}, {"method": "HSEsol", "program": "our DFT code", "values": {"formation energy": -0.625}, "vCPU_hours": 0.63, "longest_run": "Our DFT code, HSEsol relaxation (7 atoms, 32 k-points, 5 steps): 84 s on 16 vCPUs (AMD EPYC)"}, {"method": "PBE0", "program": "our DFT code", "values": {"formation energy": -0.634}, "vCPU_hours": 0.42, "longest_run": "Our DFT code, PBE0 relaxation (7 atoms, 32 k-points, 4 steps): 56 s on 16 vCPUs (Intel Xeon)"}, {"method": "r²SCAN0", "program": "our DFT code", "values": {"formation energy": -0.695}, "vCPU_hours": 0.46, "longest_run": "Our DFT code, r²SCAN0 relaxation (7 atoms, 32 k-points, 4 steps): 59 s on 16 vCPUs (Intel Xeon)"}, {"method": "r²SCANh", "program": "our DFT code", "values": {"formation energy": -0.644}, "vCPU_hours": 0.3, "longest_run": "Our DFT code, r²SCANh single point (7 atoms, 75 k-points): 29 s on 16 vCPUs (Intel Xeon)"}, {"method": "HSE06, corrected for spin–orbit coupling", "program": "our DFT code", "structure_from": "HSE06", "spin_orbit_shift_from": {"formation energy": "r²SCAN+SOC in our DFT code"}, "values": {"formation energy": -0.628}, "vCPU_hours": 0.22, "longest_run": "Our DFT code, HSE06+SOC single point (7 atoms, 3×3×3 k-mesh): 33 s on 16 vCPUs (AMD EPYC)"}]}, "notes_on_the_results": {"notes_on_several_methods": [{"methods": ["RPBE", "vdW-DF2", "LAK", "r²SCAN-L"], "note": "Its formation energy is from fcc Hg (space group Fm-3m, not its usual form), α-Ga (space group Cmce) and trigonal Se (space group P3_121)."}]}}